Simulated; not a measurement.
{"formula": "ScPd2Si2", "space_group": "Cmc2_1", "property": "optical response and colour of a metal", "method": {"name": "r²SCAN", "program": "dft", "known_error": "In our tests on 21 metals, its reflectance near 633 nm missed the measured one by 4 percentage points in the median, but by 19 to 28 in copper, TiN and AuAl₂, and in an earlier test by 38 in VN."}, "notes": ["The spectrum is that of independent particles, without local fields or spin–orbit coupling. The free electrons' damping isn't calculated, but taken as 0.1 eV. The transitions between bands are smeared by 0.1 eV, and their lifetimes, which would smooth peaks and dips, are left out.", "A reflectance is a flat surface's at normal incidence, and the colour is that of its mirror reflection in daylight. They and ε are means over polarisations. The film is free-standing and has that mean ε, and the sunlight is AM1.5G. The sphere is far smaller than the wavelength, and a value for a range is a mean over photon energy.", "The lowest plasmon is taken as the first energy at which ε₁ rises through zero with an ε₂ under 2, or under 5 if that zero is sharp. The strongest peak of energy loss can lie far higher. Over 8 eV ε₁ often grazes zero, so the plasmon can be many eV wide, and another zero could have counted. Its energy hasn't been tested against measurement."], "values": {"unscreened_plasma_energy_of_free_electrons_eV": 3.51, "least_unscreened_plasma_energy_over_polarisations_eV": 3.11, "polarisation_of_plasmon_and_onset": "along c", "lowest_plasmon_eV": 17.54, "interband_onset_eV": null, "reflectance_percent": {"450 nm": 43, "550 nm": 48, "633 nm": 52, "650 nm": 52}, "permittivity_at_633_nm": {"ε1": -0.81, "ε2": 17}, "interband_ε2": {"0.5 eV": 50, "0.75 eV": 39, "1 eV": 31, "1.25 eV": 24, "1.5 eV": 21, "2 eV": 16, "3 eV": 12, "5 eV": 8.3}, "plasmonic_quality_−ε1/ε2_at_633_nm": 0.05, "colour_CIELAB": {"L*": 75, "a*": 1, "b*": 6, "C*": 6}, "sunlight_absorbed_by_an_opaque_piece_percent": 46, "daylight_through_a_10_nm_film_percent": 30, "width_of_hyperbolic_range_eV": 0.0, "absorption_of_a_small_sphere_in_water_um2_per_um3": {"400 to 700 nm": 17, "700 to 1350 nm": 5.9}, "mean_interband_ε2_from_800_to_2500_nm": 32}, "structure": {"cell": {"a": 3.842, "b": 11.385, "c": 7.317}, "sites": [["Sc", "4a", 0, 0.087, 0], ["Pd", "4a", 0, 0.1902, 0.3829], ["Pd", "4a", 0, 0.3873, 0.144], ["Si", "4a", 0, 0.2475, 0.6922], ["Si", "4a", 0, 0.4407, 0.8154]], "relaxed_in": "r²SCAN", "starting_structure": "a calculated one from the Alexandria database"}, "ground_state": {"method": "r²SCAN", "program": "dft", "energy_above_hull_meV_per_atom": 23, "magnetic_order": "none"}, "notes_on_the_results": {"notes": ["The free electrons' plasma energy is 3.51 eV (3.2 along a, 3.1 along b and 4.1 along c). The plasmon is given for light polarised along c, where the crystal conducts best. That polarisation's ε₁ first rises through zero at 1.90 eV, but with an ε₂ of 15 that is too damped to count as a plasmon. The lowest zero that is sharp, or has little loss, is the plasmon at 17.54 eV.", "For light polarised along c, the ε₂ of the transitions between bands is already over 1 at 0.3 eV, the lowest energy that is looked at, so no onset is given. A clear window, in which it stays under 1 just above the plasmon, is looked for only where the plasmon lies under 5 eV.", "At 633 nm, by axis, ε is −3.9 + 18i along a, 0.34 + 18i along b and 1.1 + 14i along c. Depending on the polarisation, it reflects 56% along a, 52% along b and 47% along c, a contrast of 9 points.", "The absorption of a small sphere of it in water has no strong, clear peak between 0.5 and 5 eV, but rises to 53 μm² per μm³ by 5 eV. The sphere's plasmon needs ε₁ near −3.5 and a small ε₂.", "From 5.00 eV to 6.42 eV, ε₁ is negative for one polarisation and positive for another, and that is the widest of several such stretches. But to count as hyperbolic it has to be larger in size than ε₂ in both, and no such range is 0.05 eV wide. Within that stretch it comes nearest at 5.10 eV, where ε is 0.76 + 8.5i along a, −0.77 + 8.7i along b and 0.06 + 7.7i along c.", "The remaining notes are on the crystal's structure and ground state.", "The crystal lies 23 meV per atom above another structure of this formula, one built by analogy with a form of LuPd₂Si₂, in space group I4/mmm."]}, "run_times": {"this_property": ["r²SCAN single point with independent-particle optics (10 atoms, 400 k-points, 135 bands, k·p interpolation between the k-points): 2.9 min on 4 vCPUs (Intel Xeon)."]}}